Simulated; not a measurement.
{"formula": "Ca4Ag2AuZn", "space_group": "R-3m", "property": "orbital make-up of the electronic states", "method": {"name": "r²SCAN, with Löwdin's projections of the states", "program": "our DFT code", "known_error": "In our tests on 61 crystals, our DFT code and VASP agreed within 0.05 eV on a centre and 1 point on a share nine times in ten, but another choice of orbitals often changes a share by 10 to 60% of itself, and typically moves a centre by 0.1 eV, or by 0.3 for an early metal's d and 0.7 for a metal's p."}, "notes": ["Our DFT code projects the states on free atoms' orbitals, made orthogonal by Löwdin's method, and our own script averages over energy, so counts and shares are approximate.", "A shell's centre is the mean energy of the middle 80% of its filled states, over all its element's atoms, and its marks are the means around their 10% and 90% points. Its count includes its share of the bonds, so a formally empty shell has one too.", "In our tests against measurement (in arXiv:1505.05245 and arXiv:2007.11150), r²SCAN put the d states of Zn and Cd 1.6 to 3.2 eV too high.", "Energies are from the Fermi level, and states are counted down to −12 eV, or −17 for Zn 3d. A shell may have gaps between its marks, so its centre is a mean and needn't be a level. Weight in a distant band can pull a mark far out, and the centre too.", "Densities of states are of both spins, and are converged to about 5%, except beside narrow peaks and in dips. Those at the Fermi level are averaged over about 0.1 eV, so beside a steep edge they take in its tail.", "The empty d shell of Ca is projected on for the shares, and not for the counts.", "The d shell of Ca is wide enough to take in part of the neighbours' states, so its weight at the Fermi level can be too high.", "These states are calculated without spin–orbit coupling, which would split Au 5d."], "caution": "Some of these results are doubtful; see the notes after them.", "structure": {"cell": {"a": 5.169, "c": 25.296}, "sites": [["Ca", "6c", 0, 0, 0.123], ["Ca", "6c", 0, 0, 0.3732], ["Ag", "6c", 0, 0, 0.2468], ["Au", "3a", 0, 0, 0], ["Zn", "3b", 0, 0, 0.5]], "relaxed_in": "r²SCAN", "starting_structure": "a calculated one from the Alexandria database"}, "values": {"filled_shells": {"Ag 4d": {"electrons_per_atom": 9.9, "centre_eV": -5.01, "lower_mark_eV": -5.3, "upper_mark_eV": -4.6}, "Au 5d": {"electrons_per_atom": 9.8, "centre_eV": -4.65, "lower_mark_eV": -5.1, "upper_mark_eV": -4.3}, "Zn 3d": {"electrons_per_atom": 10.0, "centre_eV": -7.23, "lower_mark_eV": -7.3, "upper_mark_eV": -7.2}}, "states_at_the_fermi_level_per_eV_per_atom": 0.75, "mean_states_per_eV_per_atom_in_ranges_from_the_fermi_level": {"−1.5 to 0 eV": 0.39, "−0.3 to 0 eV": 0.81, "0 to 0.3 eV": 0.66, "0 to 1.5 eV": 0.54}, "shares_at_the_fermi_level_percent": {"Ca 3d": 49, "Ag 4d": 1, "Au 5d": 1, "the rest": 49}, "states_at_the_fermi_level_per_eV_per_atom_of_its_element": {"Ca 3d": 0.73, "Ag 4d": 0.036, "Au 5d": 0.05, "Zn 3d": 0.005}}, "ground_state": {"method": "r²SCAN", "program": "our DFT code", "energy_above_hull_meV_per_atom": 50, "magnetic_order": "none"}, "notes_on_the_results": {"notes": ["Within 1.5 eV of the Fermi level the density of states, per eV and atom and averaged over about 0.1 eV, is highest (0.83) at −0.15 eV. Within 1.5 eV of the Fermi level it is lowest (0.19) at the lower end of that range.", "The rest of the states lies in shells that aren't named, such as most elements' outer s, or in no orbital, as between the atoms. At the Fermi level it is so large that the named shells are a poor description. Most metals' empty p shells aren't projected on, so their neighbours' counts and shares take in part of that weight."]}, "run_times": {"this_property": ["Our DFT code, r²SCAN single point with density of states, 2 runs (8 atoms, 8×8×8 k-mesh, 15×15×15 k-mesh for the density of states): 14 to 15 s each on 16 vCPUs (AMD EPYC).", "Of these, the runs added for the analysis of the shells (methods run: r²SCAN) used 3.7 vCPU-minutes.", "Of these, the runs added for the analysis of the Fermi level (methods run: r²SCAN) used 4.0 vCPU-minutes.", "A calculation may also rest on runs that weren't added for it."]}}